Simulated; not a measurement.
{"formula": "Al2O3", "space_group": "R-3c", "property": "core-level shift in X-ray photoemission", "of": {"line": "Al 2p", "reference": "aluminium, in space group 225"}, "method": {"name": "r²SCAN without spin–orbit coupling, with a core electron taken out of one atom in a supercell of 80 atoms, and the valence electrons relaxed (ΔSCF). Our own script subtracts the reference crystal's result", "program": "VASP 6.6.1, with our DFT code and pydefect 0.10.1 for a charged supercell's images", "known_error": "In our tests on 16 lines of oxides with a gap, 11 shifts were 0.4 to 1.5 eV above the measured ones, by 1.1 on average, and the others, which were Ti's and those of the narrow-gap Bi₂O₂Se, were up to 0.8 below them."}, "notes": ["The hole leaves the supercell charged. The screening part includes a correction of +0.77 eV for its periodic images, with the electrons' permittivity of 3.0 to 3.1 that our DFT code gives in r²SCAN.", "Where Al is bonded to oxygen or fluorine, as here, its line is less sure than usual. In our tests on oxides, a second code's shifts differed from VASP's by 0.3 to 0.5 eV.", "Counted from the valence band's top, as the known error's measurements of such crystals are too, a shift tells as much of that top as of the atom's charge. Counted from the Fermi level, as most spectra are, the line would lie higher by up to that top's real distance from the conduction band. The top is r²SCAN's, whose error differs between kinds of state, so a small shift between two crystals with unlike tops may be the functional's.", "A positive shift is a higher binding energy than the reference's. The initial-state part is from the level's depth in the ground state, and the screening part is positive where the hole is screened less well than in the reference. Satellites, vibrations and surfaces are left out.", "The level's depth is from the crystal's own cell, and the screening part from two runs of the supercell with the same settings, with the hole and without. There the hole's atom is a species of its own, and the others may have softer PAW files.", "The reference was calculated at its measured structure.", "The remaining notes are on the crystal's structure and ground state.", "The gap in r²SCAN is typically 20 to 30% too narrow, by our tests."], "structure": {"cell": {"a": 4.759, "c": 12.995}, "sites": [["Al", "12c", 0, 0, 0.1481], ["O", "18e", 0.3064, 0, 0.25]], "relaxed_in": "r²SCAN", "starting_structure": "a measured one from the Crystallography Open Database"}, "values": {"binding_energy_from_the_valence_band_top_eV": 71.88, "binding_energy_shift_eV": -0.82, "initial_state_part_eV": -3.31, "screening_part_eV": 2.49, "counted_from": "the valence band's top", "reference_counted_from": "the Fermi level"}, "ground_state": {"method": "r²SCAN", "program": "our DFT code", "energy_above_hull_meV_per_atom": 0, "magnetic_order": "none"}, "run_times": {"this_property": ["Our DFT code, r²SCAN DFPT permittivity and Born charges with their ground state (10 atoms, 100 k-points, 100-point k-mesh for the density and further k-points of its own for the field's response): 8 s on 4 vCPUs (AMD EPYC).", "pydefect, image-charge correction: 2 s on 4 vCPUs (AMD EPYC).", "Its runs, timed or not, include those on its reference."]}}